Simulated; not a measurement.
{"fragment": "CO", "formula": "CO", "covered_by": "Al*, 12 in the cell, or 11.9 a nm²", "face": "RhAl(110)", "about": "Part of a network of reactions for the thermal atomic layer deposition of RhAl on itself. The slab was cut from the crystal at rev-vdW-DF2's lattice (a = 2.990 Å), and is 6.4 Å thick, with its lowest 50% of atoms held and Al and Rh outermost. In rev-vdW-DF2 it had the lowest surface energy of 8 endings of 5 low-index faces that aren't polar, each in its smallest cell, at chemical potentials midway between those of the film's equilibria with its two neighbouring solids. In rev-vdW-DF2's tests of this slab with Cl, CO and an adatom, a finer k-mesh than the energies' moved an energy of adsorption by up to 0.04 eV (2.3%), a wider cell (where the site was the same) by 0.009 eV (0.5%), and more held layers by 0.06 eV (3.7%), where the percentages are of those energies' mean size.", "method": "Plane-wave PAW DFT in our DFT code. rev-vdW-DF2 made the structures and vibrations, from starts that learned potentials proposed, and r²SCAN+rVV10, optB88-vdW and RPBE are single points on those structures. optB88-vdW is close kin to rev-vdW-DF2, so their agreement shows little. RPBE has no dispersion, so it binds large fragments too weakly, to the slab and to each other. A star marks what is adsorbed. Energies are electronic, with no zero-point energy unless they say so. PET-MAD ran with D3 dispersion. The slab is Al32Rh32, with its lowest 32 atoms held, in a cell of 1.01 nm² by 25 Å, with a dipole correction. Its k-mesh is 2×2 shifted for structures and 3×3 for energies, which are extrapolated from a Gaussian smearing of 0.2 eV. Each energy had a search for lower electronic states. rev-vdW-DF2's also tested for a magnet, and the other methods have spin only where it found one. In a bond or a structure the slab's atoms are marked (s) and the layer's (l), and z is from the slab's highest atom under the layer alone. Atoms count as bonded within 1.22 times the sum of their covalent radii plus 0.1 Å, and hollows of different stacking aren't told apart. Wavenumbers are with the slab held still, so by the reduced mass the stretch of a bond to one of its atoms is too low, by up to about half where that atom is much the lighter. The layer is held still too, so the stretch of a heavy atom's bond to one of its light atoms can be several times too low. The layer serves as the surface. Its atoms stay near their places in the lowest arrangement found in which all touch the slab, and none of the slab's moves by over about 1.8 Å. Each energy is taken against that layer alone. Whatever the equation names is added to the whole layer. Whether such a layer would form, or last at a process's temperature, isn't tested here.", "the_layer_alone_in_rev-vdW-DF2": {"copies_by_their_bonds": {"Al to 2 Al and 2 Rh": 8, "Al to 2 Al": 4}, "contacts_of_bonding_length_between_copies": {"Al–Al": 20}}, "known_errors": ["Against 9 binding energies of H, O and small molecules on Ru, Rh and Ir, derived from measurements, the mean absolute error was 0.33 eV (29% of the mean size) in rev-vdW-DF2, 0.49 (43%) in r²SCAN+rVV10, 0.33 (29%) in optB88-vdW and 0.29 (25%) in RPBE. In rev-vdW-DF2, all of them were too strong. RPBE's error is mostly that of NH₃ and two alkanes, which it binds too weakly or not at all. In rev-vdW-DF2, 7 differences between them of over 0.2 eV (0.61 on average) were 25% off, and 100% had the right sign. So rev-vdW-DF2 missed our pass mark (0.2 eV and 25%, with differences under 50% off and 85% right in sign). Trends between faces are barely tested. No measured case had a halogen, a precursor or a large ligand, or was on Mo or a compound.", "That check is of clean faces. Among spectators only two values were checked, water's binding among O on Ru and CO's barrier to burning among O on Rh (with 0.44 of a layer, against the measured 0.5), and the mean absolute error was 0.18 eV (20% of the mean size) in rev-vdW-DF2, 0.33 (37%) in r²SCAN+rVV10, 0.18 (21%) in optB88-vdW and 0.27 (30%) in RPBE. These are too few for a pass.", "A lower arrangement may exist. A fragment that is no step's reactant has seldom had such a start.", "Of 161 random states and tops on covered faces, a search twice as long from another seed found one lower by over 0.1 eV for 29 (18%), by 1.12 eV at most, and only a higher one for 25. It found one for 1 of the 2 that had none.", "In 14 random cases with no spin in the narrower cells, VASP's r²SCAN+rVV10 gave the saddles' heights over their two ends within 0.008 eV of this program's on average (1.0% of their mean size), and 0.04 eV at worst."], "search": "The learned potential PET-MAD relaxed 40 starts, and then 16 changes to the lowest. Another learned potential relaxed the lowest again, with more starts. DFT relaxed 5 of the proposed structures.", "reaction": "CO(g) → CO*", "its_energy_eV": {"covered": {"rev-vdW-DF2": -0.89, "r²SCAN+rVV10": -0.92, "optB88-vdW": -0.9, "RPBE": -0.08, "range": "0.84 eV, 120% of their mean size (0.03 eV without RPBE)", "signs": "agree"}, "clean": {"rev-vdW-DF2": -1.88, "r²SCAN+rVV10": -2.06, "optB88-vdW": -1.81, "RPBE": -1.52}}, "rise_from_the_clean_face_eV": {"rev-vdW-DF2": 0.99, "r²SCAN+rVV10": 1.14, "optB88-vdW": 0.91, "RPBE": 1.45, "range": "0.54 eV, 48% of their mean size (0.23 eV without RPBE)", "signs": "agree"}, "in_rev-vdW-DF2": {"bonded": "C to 3 Al and 1 Rh; O to 2 Al", "bonded_on_the_clean_face": "C to 1 Rh", "bonds_to_the_slab_Å": {"C1–Al(l)": [2.01, 2.09], "C1–Al(s)": [2.27], "C1–Rh(s)": [2.34], "O2–Al(l)": [1.89, 1.9]}, "own_bonds_Å": {"C1–O2": 1.47}, "bader_charge_e": -2.73, "bader_charges_e": {"C1": -1.3, "O2": -1.43}, "work_function_eV": {"the_layer_alone": 4.58, "with_it": 4.47}, "wavenumbers_cm-1": "237 381 419 459 546 777", "structure_Å": "C1 0.00 0.00 1.96; O2 -0.32 -1.19 2.76; Al(s) 1.19 -0.24 0.05; Rh(s) -1.34 -0.11 0.04; Al(l) -1.04 1.72 2.09; Al(l) 1.71 1.13 2.35; Al(l) 0.89 -2.60 2.43; Al(l) -2.00 -1.70 2.05"}, "notes_on_the_results": {"doubts": ["CO* moves an atom of the slab or the layer by 1.3 Å, so it doesn't simply lie on the face as that was cut."]}, "run_times": ["a search for a fragment's layers with the learned potential PET-MAD (84 atoms): 952 s on 16 vCPUs (AMD EPYC).", "anneals by molecular dynamics, and relaxations with a learned potential, and not DFT (76 atoms): 121 s on one shared H100.", "relaxations with a learned potential, and not DFT, 2 runs (76 to 78 atoms): 1 to 5 s each on one shared H100.", "rev-vdW-DF2 relaxation of a slab in our DFT code, 10 runs (76 to 78 atoms): 30 to 99 s each on 16 vCPUs (AMD EPYC).", "rev-vdW-DF2 single point on a slab in our DFT code, with a search for lower electronic states, 5 runs (76 to 78 atoms): 47 to 539 s each on 16 vCPUs (AMD EPYC, Intel Xeon).", "a search for a fragment's poses with the learned potential PET-MAD (78 atoms): 222 s on 16 vCPUs (Intel Xeon).", "r²SCAN+rVV10 single point on a slab in our DFT code, with a search for lower electronic states, 2 runs (76 to 78 atoms): 81 to 89 s each on 16 vCPUs (AMD EPYC).", "optB88-vdW single point on a slab in our DFT code, with a search for lower electronic states, 2 runs (76 to 78 atoms): 60 to 91 s each on 16 vCPUs (AMD EPYC, Intel Xeon).", "RPBE single point on a slab in our DFT code, with a search for lower electronic states, 2 runs (76 to 78 atoms): 22 to 27 s each on 16 vCPUs (AMD EPYC).", "rev-vdW-DF2 force constants of an adsorbate by finite differences in our DFT code (78 atoms): 163 s on 16 vCPUs (AMD EPYC)."]}